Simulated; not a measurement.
{"formula": "C6H8AgIN2", "space_group": "P-1", "property": "orbital make-up of the electronic states", "method": {"name": "r²SCAN+rVV10, with Löwdin's projections of the states", "program": "our DFT code", "known_error": "In our tests on 61 crystals, our DFT code and VASP agreed within 0.05 eV on a centre and 1 point on a share nine times in ten, but another choice of orbitals often changes a share by 10 to 60% of itself, and typically moves a centre by 0.1 eV, or by 0.3 for an early metal's d and 0.7 for a metal's p."}, "notes": ["Our DFT code projects the states on free atoms' orbitals, made orthogonal by Löwdin's method, and our own script averages over energy, so counts and shares are approximate.", "A shell's centre is the mean energy of the middle 80% of its filled states, over all its element's atoms, and its marks are the means around their 10% and 90% points. Its count includes its share of the bonds, so a formally empty shell has one too.", "What a shell has below the lowest energy that is counted, as in the 2s bands of N, O and F, is left out, so its count can be short.", "Energies are from the valence-band top, and states are counted down to −12 eV. A shell may have gaps between its marks, so its centre is a mean and needn't be a level. Weight in a distant band can pull a mark far out, and the centre too.", "The shares of the highest filled and the lowest empty state are means over any states that are degenerate with them. Those within 0.3 eV can differ, since a flatter band nearby can outweigh that state.", "The rest of the states lies in shells that aren't named, such as most elements' outer s, or in no orbital, as between the atoms. Most metals' empty p shells aren't projected on, so their neighbours' counts and shares take in part of that weight.", "These states are calculated without spin–orbit coupling, which would split I 5p.", "The remaining notes are on the crystal's structure and ground state.", "r²SCAN+rVV10 puts Cu's and Ag's filled d levels too high, so such a compound's gap is typically 0.6 to 1.1 eV too narrow, and can close."], "caution": "The crystal's structure or ground state is in some doubt; see the notes after the results.", "values": {"filled_shells": {"Ag 4d": {"electrons_per_atom": 9.9, "centre_eV": -2.76, "lower_mark_eV": -3.8, "upper_mark_eV": -0.9}, "C 2p": {"electrons_per_atom": 2.8, "centre_eV": -5.62, "lower_mark_eV": -9.8, "upper_mark_eV": -2.0}, "N 2p": {"electrons_per_atom": 3.8, "centre_eV": -4.95, "lower_mark_eV": -9.3, "upper_mark_eV": -1.4}, "H 1s": {"electrons_per_atom": 0.6, "centre_eV": -6.34, "lower_mark_eV": -9.9, "upper_mark_eV": -3.9}, "I 5p": {"electrons_per_atom": 5.5, "centre_eV": -1.81, "lower_mark_eV": -3.8, "upper_mark_eV": -0.4}}, "shares_within_0.3_eV_of_the_valence_band_top_percent": {"I 5p": 67, "Ag 4d": 28, "N 2p": 3, "C 2p": 1, "the rest": 2}, "shares_within_0.3_eV_of_the_conduction_band_bottom_percent": {"C 2p": 64, "N 2p": 22, "H 1s": 2, "I 5p": 2, "the rest": 10}, "shares_of_the_highest_filled_state_percent": {"I 5p": 73, "Ag 4d": 26, "C 2p": 1, "the rest": 1}, "shares_of_the_lowest_empty_state_percent": {"C 2p": 56, "N 2p": 18, "I 5p": 5, "H 1s": 3, "the rest": 18}}, "structure": {"cell": {"a": 4.496, "b": 9.459, "c": 10.604, "alpha": 111.92, "beta": 94.2, "gamma": 96.03}, "sites": [["Ag", "2i", 0.2349, 0.028, 0.4236], ["C", "2i", 0.1583, 0.2194, 0.1358], ["C", "2i", 0.3073, 0.3448, 0.2474], ["C", "2i", 0.3807, 0.6007, 0.9064], ["C", "2i", 0.4596, 0.7807, 0.1565], ["C", "2i", 0.4576, 0.563, 0.7745], ["C", "2i", 0.4592, 0.2709, -0.0126], ["N", "2i", 0.2308, 0.1821, 0.0085], ["N", "2i", 0.3325, 0.9263, 0.197], ["H", "2i", -0.0299, 0.1456, 0.1483], ["H", "2i", 0.1427, 0.9114, 0.1309], ["H", "2i", 0.1961, 0.5323, 0.9272], ["H", "2i", 0.238, 0.3694, 0.3482], ["H", "2i", 0.2956, 0.6935, 0.1671], ["H", "2i", 0.335, 0.4639, 0.6901], ["H", "2i", 0.3401, 0.2026, 0.7712], ["H", "2i", 0.4835, 1.0082, 0.187], ["I", "2i", 0.1854, 0.7631, 0.496]], "relaxed_in": "r²SCAN+rVV10", "starting_structure": "a measured one from the Crystallography Open Database"}, "ground_state": {"method": "r²SCAN+rVV10", "program": "our DFT code", "energy_above_hull_meV_per_atom": 175, "magnetic_order": "none"}, "notes_on_the_results": {"notes": ["The remaining notes are on the crystal's structure and ground state.", "The crystal's relaxation moved far from the starting structure.", "Its volume ends 7% smaller and its cell's b ends 8% shorter than in the measured structure from which it began. The calculation leaves out thermal and zero-point expansion."]}, "run_times": {"this_property": ["Our DFT code, r²SCAN+rVV10 single point with density of states (36 atoms, 54 k-points, 546-point k-mesh for the density of states): 89 s on 16 vCPUs (AMD EPYC)."]}}